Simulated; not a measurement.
{"formula": "TiPt5As", "space_group": "P4/mmm", "property": "Bader charges", "method": {"name": "r²SCAN, with Bader's analysis of the density", "program": "our DFT code", "known_error": "In our tests on over 100 crystals, our DFT code's and VASP's mean charges of an element differed by 0.01 e in the median, and by about 0.3 e at most, in perchlorates, where our DFT code's match a calculation with all the electrons."}, "notes": ["Sites are numbered by element in the order of the structure's list, and are given only where an element's atoms differ by 0.05 e or more.", "A Bader charge is not an oxidation state: in a salt it's usually smaller, and in an alloy it also counts how the atoms share the space.", "Our own script averages the atoms' charges, and gives any maximum of the density on a bond between two like atoms of a non-metal or metalloid to those atoms.", "Electrons between the atoms, as in an electride, count as an atom's unless the density has a maximum there.", "The values leave out spin–orbit coupling."], "caution": "The crystal's structure or ground state is in some doubt; see the notes after the results.", "structure": {"cell": {"a": 3.95, "c": 7.156}, "sites": [["Ti", "1a", 0, 0, 0], ["Pt", "1c", 0.5, 0.5, 0], ["Pt", "4i", 0, 0.5, 0.2704], ["As", "1d", 0.5, 0.5, 0.5]], "relaxed_in": "r²SCAN", "starting_structure": "a calculated one from the Alexandria database"}, "values": {"mean_charges_e": {"Ti": 1.72, "Pt": -0.41, "As": 0.34}, "charges_of_unlike_sites_e": {"Pt1": -0.51, "Pt2": -0.39}, "mean_basin_volumes_Å3": {"Ti": 8.8, "Pt": 17.8, "As": 13.7}}, "ground_state": {"method": "r²SCAN", "program": "our DFT code", "energy_above_hull_meV_per_atom": 48, "magnetic_order": "antiferromagnetic", "kind_of_order_is_decided_in_this_method": false}, "notes_on_the_results": {"notes": ["The remaining notes are on the crystal's structure and ground state.", "The magnetic order is undecided, since the lowest states are too close to rank with confidence. Only some starts reach its moments, and DFT often gives such a metal moments that the real one lacks, so this one's may not be real.", "Spin–orbit coupling takes the ground state's largest spin moment from 0.16 to 0.03 μB."]}, "run_times": {"this_property": ["Our DFT code, r²SCAN single point with Bader charges (14 atoms, 400 k-points, spin-polarised): 59 s on 16 vCPUs (AMD EPYC)."]}}